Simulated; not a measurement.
{"formula": "MgTaCo2", "space_group": "Fm-3m", "property": "magnetocrystalline anisotropy and orbital moments", "method": {"name": "r²SCAN with spin–orbit coupling, in the projected form, by second variation, summed by tetrahedra", "program": "dft", "known_error": "On 20 ferromagnetic metals in our tests, given their measured structures and orders, it had the measured easy direction for 16 and the anisotropy constant within a factor of two for 10, but another order can reverse its sign. r²SCAN has no unique form for spins that can tilt. On 60 random magnets with small cells, in the DFT code but with smearing, older PAW data and coarser k-meshes, the spin–orbit part in its multicollinear form, which we trust less, differed from the projected form's by a median of 21%, and had the other sign for 6. In the projected form, second variation came within 10% of self-consistent runs for 56 of the 58 of those that had both."}, "notes": ["With so heavy an element, second variation can be a third off a self-consistent result.", "The anisotropy is for 0 K, and includes the dipolar energy. We haven't tested the orbital moments against measurements.", "The remaining notes are on the crystal's structure and ground state.", "r²SCAN puts the magnetic metals Cr, Fe and Co too low in energy beside many of their compounds, so one that has been made can seem unstable, most of all where that element is among its competing phases.", "r²SCAN can give a metal moments that are too large, or that the real one lacks, and can choose the wrong order."], "caution": "The crystal's structure or ground state is in some doubt; see the notes after the results.", "structure": {"cell": {"a": 6.036}, "sites": [["Mg", "4a", 0, 0, 0], ["Ta", "4b", 0.5, 0.5, 0.5], ["Co", "8c", 0.25, 0.25, 0.25]], "relaxed_in": "r²SCAN", "starting_structure": "a calculated one from the Alexandria database"}, "values": {"anisotropy_constant_MJ_per_m3": -2.06, "anisotropy_energy_meV_per_magnetic_atom": -0.35, "easy_plane_at_right_angles_to": "c", "direction_is_clear_of_the_k_point_error": true, "orbital_moments_μB": {"spins along c": {"Co": 0.065}, "spins along a": {"Co": 0.062}}}, "ground_state": {"method": "r²SCAN", "program": "dft", "energy_above_hull_meV_per_atom": 13, "magnetic_order": "antiferromagnetic"}, "notes_on_the_results": {"notes": ["In the calculated order, spins are opposed in 1/3 of the Co–Co pairs at 3.02 Å and in 2/3 at 4.27 Å. The real crystal's pattern can be another.", "Spin–orbit coupling is added to the collinear state by second variation. In r²SCAN the spin moments within atomic spheres are Co ±1.32 μB.", "The spins lie in the plane at right angles to c. Along c they cost 0.353 meV per magnetic atom more, so K = −2.06 MJ/m³, to within about 0.05 from the k-points and how they are summed. The order has less symmetry than the crystal, and this is for the domain whose spins are reversed by the shortest step along [011] and kept by that along [110].", "In meV per magnetic atom, the energy along a less that along c is made of −0.343 from spin–orbit coupling in second variation with smearing, +0.008 from removing the smearing and −0.018 from the dipolar fields between the atoms (without a sample's shape). Half the change in each element's spin–orbit energy is Mg +0.005, Ta −0.213, Co −0.097. That splits what two elements cause together equally between them, and would add up to the first part if second order were exact.", "Orbital moments are means over a site's atoms, projected on orthogonalised (Löwdin) atomic orbitals, in second variation, and positive where parallel to the atom's spin.", "The dipolar part is summed over the spin density of the run without spin–orbit coupling. It leaves out each atom's field on itself, taking an atom to be all the points that lie nearest to it. With touching spheres as the atoms, it would be −0.016 meV per magnetic atom, in place of −0.018.", "In its projected form, r²SCAN sees the spin density only along the direction that is being tested, so a tilt of the spins away from that direction has no exchange field.", "The finest k-mesh has 11,664 points. The directions' energies are summed on it by tetrahedra, which have no smearing but converge more slowly with the k-mesh. The density, the spin and orbital moments and the elements' shares have a Gaussian smearing of 0.1 eV. The PAW data and the cutoff, of 561 eV, are the defaults of the DFT code.", "The remaining notes are on the crystal's structure and ground state.", "In its magnetic order, a distortion strains the crystal by up to 2.1%, which is averaged out in the structure that is given."]}, "run_times": {"this_property": ["r²SCAN single point (8 atoms, 432 k-points, spin-polarised): 26 s on 4 vCPUs (Intel Xeon).", "NumPy and SciPy, dipolar sum over the spin density: 4 s on 4 vCPUs (Intel Xeon).", "r²SCAN single point with force-theorem magnetic anisotropy, continued from the converged state, 2 runs (8 atoms, 432 k-points, spin-polarised): 3.2 min (3,456-point k-mesh for the non-self-consistent bands) and 7.6 min (11,664-point k-mesh for the non-self-consistent bands) on 4 vCPUs (Intel Xeon).", "Together these used 45 vCPU-minutes."]}}